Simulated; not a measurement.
{"formula": "ScPuO3", "space_group": "Pnma", "property": "relaxed structure and formation energy", "method": {"name": "r²SCAN", "program": "dft", "known_error": "On compounds of Pa to Cm in our tests, with or without rVV10, it missed over 50 measured formation enthalpies by 0.07 to 0.08 eV per atom and 147 volumes by 2.2% on average."}, "notes": ["A learned potential took the relaxation's first steps, and DFT finished it. No distortion of lower symmetry was looked for, except any that an order of spins or orbitals brings, so the crystal may be unstable against one.", "The values with spin–orbit coupling rest on a further run, with no atom moved and the spins started along c. All the others leave it out. With Pa to Cm we haven't tested the coupling's effect on the formation energy against measurement, and it can differ much between functionals and between programs.", "The hull is built from a list of measured and predicted phases of these elements, in the same method. Most of those were relaxed by a learned potential and then loosely by DFT, which in a few left the potential's cell as it was.", "In our tests the cohesive energies of 22 transition metals missed by 0.4 eV per atom on average, and a compound carries its elements' errors in proportion.", "In our tests the cohesive energies of Th to Cm missed by up to 1 eV per atom.", "The density takes Pu's mass number as 244.", "A label such as O1 counts that element's sites, in the structure's order.", "Our list of phases has no other structure of this formula, so none was compared.", "A partly filled 5f shell has several states in r²SCAN, and a calculation can end in one that is up to 0.1 eV per atom above the lowest, with another gap and another ranking of the magnetic orders.", "The moments on plutonium are the spins alone, without the orbital moment, which opposes the spin and is usually as large or larger. The real moments on plutonium, and their order, may be quite different, or they may vanish. With five 5f electrons plutonium's real moment is about 1 μB at most, and with six it is zero, so a larger spin here doesn't mean a larger real moment.", "Plutonium has no stable isotope, so this crystal is radioactive.", "r²SCAN can choose the wrong magnetic order, or give one to a crystal that really has none."], "caution": "Some of these results are doubtful; see the notes after them.", "values": {"formation_energy_eV_per_atom": -3.636, "energy_above_hull_meV_per_atom": 10, "cohesive_energy_eV_per_atom": 6.79, "band_gap_eV": 0.52, "gap_is_direct": false, "least_direct_gap_eV": 0.54, "density_g_per_cm3": 8.69, "volume_Å3_per_atom": 12.89, "magnetic_order": "ferromagnetic", "kind_of_order_is_decided_in_this_method": false, "net_moment_μB_per_formula_unit": 5.0, "formation_energy_with_spin_orbit_eV_per_atom": -3.619, "band_gap_with_spin_orbit_eV": 0.43, "dimensions_of_bonding": 3, "is_polar": false, "nearest_neighbours_Å": {"Sc–O": 2.08, "Pu–O": 2.32}, "neighbours": {"Sc": "6 O (2 at 2.08, 2 at 2.10 and 2 at 2.12 Å) [ScO₆ octahedron]", "Pu": "8 O at 2.32 to 2.76 Å [2 more O at 3.38 to 3.46 Å]", "O1": "2 Sc at 2.08 Å (145° apart) and 2 Pu at 2.32 and 2.47 Å", "O2": "2 Sc at 2.10 and 2.12 Å (145° apart) and 3 Pu (1 at 2.34 and 2 at 2.76 Å)"}, "shortest_distances_of_other_pairs_Å": {"Sc–Pu": 3.28, "Pu–Pu": 3.96, "Sc–Sc": 3.97}, "lowest_mixture_of_other_formulas": [{"formula": "Pu2O3", "space_group": "Ia-3", "share_of_atoms": 0.5, "formation_energy_eV_per_atom": -3.435, "structure_is_from": "the Materials Project"}, {"formula": "Sc2O3", "space_group": "Ia-3", "share_of_atoms": 0.5, "formation_energy_eV_per_atom": -3.857, "structure_is_from": "the Materials Project"}], "energy_above_that_mixture_meV_per_atom": 10}, "structure": {"cell": {"a": 5.786, "b": 7.945, "c": 5.606}, "sites": [["Sc", "4a", 0, 0, 0], ["Pu", "4c", 0.0495, 0.25, 0.4918], ["O", "4c", 0.4616, 0.25, 0.6048], ["O", "8d", 0.1903, 0.551, 0.6891]], "relaxed_in": "r²SCAN", "before_relaxation": {"source": "a calculated one from the Open Quantum Materials Database", "space_group": "Pnma", "cell": {"a": 5.801, "b": 7.96, "c": 5.597}, "sites": [["Sc", "4a", 0, 0, 0], ["Pu", "4c", 0.054, 0.25, 0.4885], ["O", "4c", 0.4636, 0.25, 0.6053], ["O", "8d", 0.1958, 0.5531, 0.694]]}}, "notes_on_the_results": {"notes": ["Through its 6 O, Sc shares faces with 2 Pu, edges with 4 Pu, and corners with 6 Sc (Sc–O–Sc 145°) and 2 Pu. Through its 8 O, Pu shares faces with 2 Sc, edges with 4 Sc and 4 Pu, and corners with 2 Sc and 6 Pu.", "The formation energy is relative to hcp Sc (ferromagnetic in r²SCAN, unlike the real metal; the moments lower that metal by about 40 meV per Sc atom), distorted δ-Pu (not its usual form, antiferromagnetic in r²SCAN, unlike the real metal) and O₂ molecules.", "The relaxed crystal is itself among the listed phases, one built by analogy with a form of CeScO₃.", "The magnetic order is undecided, since the lowest states are too close to rank with confidence.", "The gap depends on the order: in r²SCAN and on the same k-points, another state, with opposed spins and no net moment, has a gap that is 0.20 eV wider.", "The band gap is indirect, from a point near k = (0, 0, 0.29) to Γ. Both edges of the gap belong to the majority spin. The least direct gap within one spin lies at Γ. r²SCAN puts the filled 5f levels of plutonium too high and the empty ones too low, so the real gap may be much wider than r²SCAN's, as it was by 1.5 to 2 eV in our tests of three dioxides. Here k is in the reciprocal axes of the conventional cell.", "Spin–orbit coupling changes the gap by at most a third, and on average narrows the direct gaps by under a third of the least one, so the bands are taken not to be inverted by it."]}, "run_times": {"relaxation_and_ground_state": ["The learned potential PET-OMat, first guess at the structure, which DFT may not use (20 atoms): 13 s on 4 vCPUs (AMD EPYC).", "r²SCAN single point, 6 runs (20 atoms, spin-polarised): from 68 s to 2.1 min (both of those: 72 k-points, light settings) on 4 vCPUs (Intel Xeon), summing to 9.0 min.", "r²SCAN single point, 22 runs (spin-polarised): from 22 s (20 atoms, 90 k-points, light settings) to 3.9 min (80 atoms, 32 k-points, light settings) on 16 vCPUs (Intel Xeon), summing to 27 min.", "r²SCAN relaxation (20 atoms, 72 k-points, spin-polarised, 8 steps): 2.7 min on 16 vCPUs (Intel Xeon).", "r²SCAN single point with band energies, 3 runs (20 atoms, spin-polarised): from 30 s (54 k-points, bands at 15 k-points) to 51 s (160 k-points, bands at 115 k-points) on 16 vCPUs, summing to 2.2 min.", "r²SCAN+SOC single point with band energies, 2 runs (20 atoms, 54 k-points): 6.3 min (with a search for the band edges over many further k-points) and 7.3 min (bands at 15 k-points) on 16 vCPUs.", "Together these used 13 vCPU-hours."]}}